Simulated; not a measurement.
{"formula": "CaMg3Al8", "space_group": "P3m1", "property": "orbital make-up of the electronic states", "method": {"name": "r²SCAN, with Löwdin's projections of the states", "program": "our DFT code", "known_error": "In our tests on 61 crystals, our DFT code and VASP agreed within 0.05 eV on a centre and 1 point on a share nine times in ten, but another choice of orbitals often changes a share by 10 to 60% of itself, and typically moves a centre by 0.1 eV, or by 0.3 for an early metal's d and 0.7 for a metal's p."}, "notes": ["Our DFT code projects the states on free atoms' orbitals, made orthogonal by Löwdin's method, and our own script averages over energy, so counts and shares are approximate.", "A shell's centre is the mean energy of the middle 80% of its filled states, over all its element's atoms, and its marks are the means around their 10% and 90% points. Its count includes its share of the bonds, so a formally empty shell has one too.", "Energies are from the Fermi level, and states are counted down to −17 eV. A shell may have gaps between its marks, so its centre is a mean and needn't be a level. Weight in a distant band can pull a mark far out, and the centre too.", "Densities of states are of both spins, and are converged to about 5%, except beside narrow peaks and in dips. Those at the Fermi level are averaged over about 0.1 eV, so beside a steep edge they take in its tail.", "The rest of the states lies in shells that aren't named, such as most elements' outer s, or in no orbital, as between the atoms. Most metals' empty p shells aren't projected on, so their neighbours' counts and shares take in part of that weight.", "The empty d shell of Ca is projected on for the shares, and not for the counts.", "The d shell of Ca is wide enough to take in part of the neighbours' states, so its weight at the Fermi level can be too high."], "values": {"filled_shells": {"Al 3p": {"electrons_per_atom": 2.5, "centre_eV": -3.56, "lower_mark_eV": -7.5, "upper_mark_eV": -0.7}}, "states_at_the_fermi_level_per_eV_per_atom": 0.38, "mean_states_per_eV_per_atom_in_ranges_from_the_fermi_level": {"−1.5 to 0 eV": 0.38, "−0.3 to 0 eV": 0.45, "0 to 0.3 eV": 0.32, "0 to 1.5 eV": 0.41}, "shares_at_the_fermi_level_percent": {"Al 3p": 55, "Ca 3d": 9, "the rest": 37}, "states_at_the_fermi_level_per_eV_per_atom_of_its_element": {"Ca 3d": 0.39, "Al 3p": 0.31}}, "structure": {"cell": {"a": 5.473, "c": 8.827}, "sites": [["Ca", "1a", 0, 0, 0], ["Mg", "1a", 0, 0, 0.3771], ["Mg", "1b", "1/3", "2/3", 0.5009], ["Mg", "1b", "1/3", "2/3", 0.863], ["Al", "1c", "2/3", "1/3", 0.4404], ["Al", "1c", "2/3", "1/3", 0.9368], ["Al", "3d", 0.4963, 0.5037, 0.1923], ["Al", "3d", 0.8374, 0.1626, 0.6826]], "relaxed_in": "r²SCAN", "starting_structure": "a calculated one from the Alexandria database"}, "ground_state": {"method": "r²SCAN", "program": "our DFT code", "energy_above_hull_meV_per_atom": 7, "magnetic_order": "none"}, "notes_on_the_results": {"notes": ["Within 1.5 eV of the Fermi level the density of states, per eV and atom and averaged over about 0.1 eV, is highest (0.49) at +0.75 eV. Within 1.5 eV of the Fermi level it is lowest (0.32) at −1.10 eV."]}, "run_times": {"this_property": ["Our DFT code, r²SCAN single point with density of states, 2 runs (12 atoms, 256 k-points, 1,568-point k-mesh for the density of states): 23 to 32 s each on 16 vCPUs (AMD EPYC).", "Of these, the runs added for the analysis of the shells (methods run: r²SCAN) used 6.1 vCPU-minutes.", "Of these, the runs added for the analysis of the Fermi level (methods run: r²SCAN) used 8.5 vCPU-minutes.", "A calculation may also rest on runs that weren't added for it."]}}